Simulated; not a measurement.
{"formula": "Ba2Ir5B4", "space_group": "Fmmm", "property": "Mössbauer parameters", "of": {"nucleus": "193Ir"}, "method": {"name": "r²SCAN", "program": "our DFT code", "known_error": "These runs use's own PAW data, which differ from the ground state's."}, "notes": ["Spin–orbit coupling is left out, which can move the gradients at and beside Ir. In our tests it moved some heavy elements' by next to nothing, and Bi's in Bi₂Se₃ by over half."], "structure": {"cell": {"a": 5.639, "b": 10.473, "c": 11.314}, "sites": [["Ba", "8i", 0, 0, 0.3555], ["Ir", "4a", 0, 0, 0], ["Ir", "8e", 0.25, 0.25, 0], ["Ir", "8f", 0.25, 0.25, 0.25], ["B", "16m", 0, 0.1669, 0.1268]], "relaxed_in": "r²SCAN", "starting_structure": "a calculated one, made by putting other elements into a structure from the Materials Project or the Crystallography Open Database and relaxing it with the learned potential PET-OMat"}, "values": {"sites": {"Ir1": {"isomer_shift_mm_per_s": 0.02, "quadrupole_splitting_mm_per_s": -5.82, "Vzz_1e21_V_per_m2": -35.6, "asymmetry": 0.62, "Vzz_axis": "along c"}, "Ir2": {"isomer_shift_mm_per_s": -0.18, "quadrupole_splitting_mm_per_s": 3.78, "Vzz_1e21_V_per_m2": 23.3, "asymmetry": 0.56, "Vzz_axis": "at 73° to its shortest bond (to B)"}, "Ir3": {"isomer_shift_mm_per_s": 0.76, "quadrupole_splitting_mm_per_s": 5.22, "Vzz_1e21_V_per_m2": 33.8, "asymmetry": 0.08, "Vzz_axis": "along b"}}, "mean_isomer_shift_mm_per_s": 0.24}, "ground_state": {"method": "r²SCAN", "program": "our DFT code", "energy_above_hull_meV_per_atom": 11, "magnetic_order": "none"}, "repeats": [{"of": "a Mössbauer calculation", "report": ["Mössbauer parameters of ¹⁹³Ir, by VASP in r²SCAN, for the crystal at rest and without moments. Every atom is held where it was in our DFT code's calculation of the quadrupole splitting.", "Ir1: quadrupole splitting +7.08 mm/s, from Vzz = +42.5 along a and η = 0.71.", "Ir2: quadrupole splitting +5.67 mm/s, from Vzz = +36.3 at 80° to its shortest bond (to B) and η = 0.28.", "Ir3: quadrupole splitting +7.75 mm/s, from Vzz = +50.2 along b and η = 0.04.", "Vzz is in 10²¹ V/m², and the splitting is for Q = +751 mb.", "Spin–orbit coupling is left out, which can move the gradients at and beside Ir.", "By ABINIT in r²SCAN, with every atom held where it was in our DFT code's calculation, the isomer shift of ¹⁹³Ir is −0.06 mm/s at Ir1, −0.16 mm/s at Ir2 and +0.74 mm/s at Ir3, with a mean of +0.22. ABINIT freezes the core electrons, so it has a straight-line calibration of its own, which misses 7 measured sites by 0.18 mm/s on average.", "ABINIT's shift is for our DFT code's structure, and comes from a line of its own, fitted to nearly the same measured crystals. The number of sites follows from the structure, which the repeat holds, so it isn't checked.", "In our repeats of about 150 crystals, VASP's gradients of over 10²¹ V/m² at Os to Hg differed in size from those of our DFT code by a median 19%, and were the larger four times in five."]}], "notes_on_the_results": {"notes": ["The parameters are for atoms at rest. Velocities are for the γ ray of 73 keV. The splitting has the sign of eQVzz, for the ground level's tabulated quadrupole moment Q of +751 mb (Stone, IAEA, INDC(NDS)-0833, 2021). A site's number counts its element's sites in the structure's order.", "By Löwdin's projections in our DFT code, Ir1's d orbitals hold 7.87 electrons, and dxy + dx²−y² − (dxz + dyz)/2 − dz² is −0.01, with z along the axis of Vzz; Ir2's d orbitals hold 7.87 electrons, and dxy + dx²−y² − (dxz + dyz)/2 − dz² is −0.29, with z along the axis of Vzz; Ir3's d orbitals hold 7.84 electrons, and dxy + dx²−y² − (dxz + dyz)/2 − dz² is −0.42, with z along the axis of Vzz. These counts move charge from anions to cations, so they compare only between sites with like neighbours, and to about 0.03 electron. A positive imbalance makes Vzz more positive, but uneven p orbitals, which aren't counted, often outweigh it.", "The isomer shift is against Ir metal, from the density at the nucleus by a straight line that is fitted to the measured shifts of 7 sites. So few sites make the known error itself unsure, and five of them are complex ions, which we calculated in salts of our own choice."]}, "run_times": {"this_property": ["Our DFT code, r²SCAN single point with electric field gradients (11 atoms, 1,215 k-points): 93 s on 4 vCPUs (Intel Xeon).", "Our DFT code, r²SCAN single point with electric field gradients on a coarser k-mesh as a check (11 atoms, 640 k-points): 37 s on 4 vCPUs (Intel Xeon).", "Our DFT code, r²SCAN single point (11 atoms, 640 k-points): 12 s on 16 vCPUs (AMD EPYC).", "Together these used 12 vCPU-minutes."]}}